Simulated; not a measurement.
{"formula": "CaMoO4", "space_group": "I4_1/a", "property": "the phonon spectrum, its stability, and the vibrational entropy and zero-point energy", "method": {"name": "harmonic phonons, starting from the crystal as relaxed in r²SCAN", "program": "dft", "settings": {"functional": "PBEsol"}, "run_in": "PBEsol", "as_run": ["The crystal was first relaxed again in that method, from 12.95 to 12.76 Å³ per atom.", "The LO–TO splitting is from Born charges and ε∞ found by perturbation theory with PBEsol."], "by_quantity": ["standard entropy: PBEsol, harmonic, at 298 K, on the crystal relaxed again in that", "heat capacity: PBEsol, harmonic, at constant volume, at 298 K, on the crystal relaxed again in that", "highest phonon at Γ without LO–TO splitting: PBEsol, harmonic, on the crystal relaxed again in that"], "in_general": "Force constants come from frozen waves, after relaxing the crystal again if the functional is another, and the LO–TO splitting from Born charges. Anharmonicity is left out, so a structure that heat keeps stable can have imaginary modes. Soft modes depend strongly on the cell, and therefore on the functional. Nine in ten simple crystals' entropies lie within 6% of measured ones (76 tests; CRC Handbook; Robie and Hemingway, 1995). The DFT code gives the forces and Born charges. Our own scripts find the force constants and frequencies at the calculated wavevectors. phonopy interpolates between them, and the scripts sum over its modes."}, "notes": ["Harmonic phonons with PBEsol, by frozen waves at 4 distinct wavevectors, interpolated by phonopy from a superlattice that is at least 10 Å across. The crystal was first relaxed again in that method, from 12.95 to 12.76 Å³ per atom. The LO–TO splitting is from Born charges and ε∞ found by perturbation theory with PBEsol.", "Dispersion: every mode's frequency in cm⁻¹ along three lines from Γ, in the reciprocal axes of the conventional cell, up to the wave that doubles the primitive cell. A point with * is interpolated. At ζ = 0 the modes have the field of a long wave along that line."], "values": {"has_no_imaginary_phonon_by_PBEsol": true, "lowest_optical_phonon_at_Γ_(negative_if_imaginary)_by_PBEsol_in_cm⁻¹": 105, "highest_phonon_at_Γ_without_the_LO_shift_by_PBEsol_in_cm⁻¹": 879, "lowest_phonon_among_the_waves_that_double_the_cell_(negative_if_imaginary)_by_PBEsol_in_cm⁻¹": 68, "most_imaginary_phonon_(negative_or_0_if_there_is_none)_by_PBEsol_in_cm⁻¹": 0, "top_of_the_phonon_spectrum_by_PBEsol_in_cm⁻¹": 901, "mean_phonon_frequency_by_PBEsol_in_cm⁻¹": 368, "ratio_of_the_lowest_phonon_gap's_upper_edge_to_its_lower_(1_if_there_is_no_gap)_by_PBEsol": 1.77, "zero-point_energy_by_PBEsol_in_meV_per_atom": 68.4, "vibrational_entropy_at_298_K_by_PBEsol_in_J/(K·mol_of_atoms)": 20.8, "harmonic_heat_capacity_at_298_K_by_PBEsol_in_J/(K·mol_of_atoms)": 18.9}, "structure": {"origin_choice": 2, "cell": {"a": 5.226, "c": 11.383}, "sites": [["Ca", "4a", 0, 0.25, 0.125], ["Mo", "4b", 0, 0.25, 0.625], ["O", "16f", 0.1506, 0.0075, 0.7097]], "relaxed_in": "r²SCAN", "starting_structure": "a measured one from the Crystallography Open Database"}, "notes_on_the_results": {"notes": ["Structure in PBEsol: {\"group\": \"I4_1/a\", \"origin\": 2, \"cell\": {\"a\": 5.205, \"c\": 11.308}, \"sites\": [[\"Ca\", \"4a\", 0, 0.25, 0.125], [\"Mo\", \"4b\", 0, 0.25, 0.625], [\"O\", \"16f\", 0.152, 0.0069, 0.7106]]} Neighbours: Ca has 8 O (4 at 2.42 and 4 at 2.45 Å) [CaO₈ triangular dodecahedron]. Mo has 4 O at 1.78 Å [MoO₄ tetrahedron, angles 107 to 114°]. O has 1 Mo at 1.78 Å and 2 Ca at 2.42 and 2.45 Å. The shortest Ca–Mo distance is 3.68 Å, Ca–Ca 3.84 Å and Mo–Mo 3.84 Å.", "Stability: no mode is imaginary at the wavevectors that were calculated, and the interpolation finds none between them, though it can miss a weak instability to a uniform strain.", "At Γ the optical modes are at 105, 143 (×2), 143 (×2), 185 (×2), 186, 197 (×2), 205, 210, 237, 256, 265 (×2), 304 (×2), 312, 320, 383, 393 (×2), 417, 418, 769, 789 (×2), 790 (×2), 838, 876 and 879 cm⁻¹. That is without the field of a longitudinal wave, with which the highest is 901 cm⁻¹. No mode elsewhere is higher.", "On the zone's boundary, where a wave doubles the cell, the lowest mode at each point is 68 cm⁻¹ at q = (0, 0, 1), 69 cm⁻¹ at q = (1/2, 0, 1/2) and 95 cm⁻¹ at q = (1/2, 1/2, 0). The softest has 57% of its kinetic energy on Mo, 29% on O and 13% on Ca, and moves the atoms mostly perpendicular to c. Mo moves furthest. Here q is in the reciprocal axes of the conventional cell.", "Branches, with each element's share of their kinetic energy: 28 from 0 to 431 cm⁻¹ (62% O, 21% Ca, 17% Mo); 8 from 765 to 901 cm⁻¹ (85% O, 15% Mo). The gap between them is 334 cm⁻¹ wide, and the frequency of its upper edge is 1.77 times that of its lower edge.", "The mean frequency is 368 cm⁻¹. By element it is 195 for Ca, 279 for Mo and 433 for O. At 298 K the root-mean-square displacement along one axis, averaged over all directions, is 0.088 Å for Ca, 0.080 Å for Mo and 0.101 Å for O.", "The zero-point energy is 68.4 meV per atom, and the vibrational free energy, with it, is 39 meV per atom at 298 K, −51 at 600 K and −226 at 1000 K. At 298 K the entropy is 20.8 and the heat capacity at constant volume 18.9 J/(K·mol of atoms), which is 76% of 3R. These leave out anharmonicity and thermal expansion.", "Along (ζ, 0, 0), ζ = 0: 0 (×3), 105, 143, 143 (×2), 149, 185 (×2), 186, 197, 205, 210, 237, 256, 256, 265 (×2), 304, 312, 320, 349, 383, 393 (×2), 417, 418, 769, 789, 790 (×2), 838, 876, 879, 901; ζ = 1/2*: 69, 82, 108, 125, 129, 142, 142, 153, 181, 191, 191, 193, 202, 204, 214, 239, 241, 249, 297, 312, 317, 352, 354, 372, 385, 391, 401, 410, 770, 779, 789, 802, 821, 876, 884, 894; ζ = 1: 68 (×2), 96 (×2), 98 (×2), 154 (×2), 185 (×2), 197 (×2), 200 (×2), 218 (×2), 220 (×2), 327 (×2), 337 (×2), 360 (×2), 395 (×2), 409 (×2), 765 (×2), 813 (×2), 858 (×2), 882 (×2).", "Along (ζ, ζ, 0), ζ = 0: as above; ζ = 1/4*: 62, 63, 104, 117, 129, 141, 147, 162, 174, 180, 192, 194, 214, 218, 225, 242, 243, 270, 281, 292, 308, 337, 370, 371, 375, 392, 399, 418, 782, 784, 793, 800, 816, 876, 884, 888; ζ = 1/2: 95 (×2), 120 (×2), 127 (×2), 153 (×2), 182 (×2), 188 (×2), 200 (×2), 220 (×2), 261 (×2), 301 (×2), 330 (×2), 366 (×2), 377 (×2), 405 (×2), 781 (×2), 802 (×2), 842 (×2), 884 (×2).", "Along (0, 0, ζ), ζ = 0: 0 (×3), 105, 143 (×2), 143 (×2), 185 (×2), 192, 197 (×2), 205, 210, 256, 265 (×2), 304 (×2), 306, 312, 320, 383, 393 (×2), 418, 431, 789 (×2), 790 (×2), 838, 876, 879, 885; ζ = 1/2*: 40 (×2), 68, 105, 118 (×2), 154 (×2), 176, 180 (×2), 205 (×2), 211, 215, 236 (×2), 240, 311, 325 (×2), 329, 333, 373, 394 (×2), 413, 424, 772 (×2), 806 (×2), 844, 871, 880, 885; ζ = 1: 68 (×2), 96 (×2), 98 (×2), 154 (×2), 185 (×2), 197 (×2), 200 (×2), 218 (×2), 220 (×2), 327 (×2), 337 (×2), 360 (×2), 395 (×2), 409 (×2), 765 (×2), 813 (×2), 858 (×2), 882 (×2)."]}, "run_times": {"this_calculation": ["PBEsol single point, 45 runs: from 4 s (12 atoms, 245 k-points) to 64 s (24 atoms, 64 k-points) on 4 vCPUs (Intel Xeon), summing to 20 min.", "PBEsol relaxation (12 atoms, 75 k-points, 6 steps): 10 s on 4 vCPUs (Intel Xeon).", "PBEsol single point with band energies, 2 runs (12 atoms, 75 k-points): 5 s (bands at 3 k-points) and 7 s (bands at 80 k-points) on 4 vCPUs (Intel Xeon).", "PBEsol DFPT permittivity and Born charges with their ground state (12 atoms, 75 k-points): 51 s on 4 vCPUs (Intel Xeon).", "phonopy, phonon spectrum and thermal properties from given force constants (12 atoms): 5 s on 4 vCPUs (AMD EPYC).", "phonopy, phonon dispersion from given force constants (12 atoms): 2 s on 4 vCPUs (AMD EPYC).", "Together these used 86 vCPU-minutes."]}}